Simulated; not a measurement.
{"formula": "Dy2O3", "space_group": "Ia-3", "property": "point defect", "of": {"defect": "Ga on Dy's site", "site": ["Dy", "8a", 0, 0, 0]}, "method": {"name": "r²SCAN supercell at one k-point, searched from several starting structures in PBEsol, relaxed in VASP, given its energies by single points in our DFT code, corrected for its size, and set against HSE06's band edges, with VASP's changes of energy in a larger supercell of 160 atoms", "program": "VASP 6.6.1 for the supercells' structures, with our DFT code for their energies, our DFT code for the band edges and the permittivity, and pydefect 0.10.1 for the correction", "known_error": "This sort of defect wasn't checked systematically, but donors' levels deeper than 0.1 eV were 0.4 eV from measured ones on average, and anion vacancies' 0.6 eV, and localised holes were up to 0.8 eV too deep; formation energies were 0.5 eV off for Schottky and Frenkel pairs, nearly all in halides, and a like calculation of neutral oxygen vacancies was 0.8 eV off; those tests had no larger supercell. All those tests but the oxygen vacancies' had VASP's energies for the supercells, and not our DFT code's. The cells weren't relaxed again in our DFT code, which would usually change the energies only slightly. A capture's relaxation and emission peak are more sensitive to that."}, "notes": ["Aligned by the mean electrostatic potential, HSE06's valence-band top lies 0.71 eV below r²SCAN's, and its conduction-band bottom 0.25 eV above r²SCAN's, whose gap is 4.52 eV with the supercell's settings. The 4f electrons of Dy are held in the core, so any band edge, level or trapping that they would bring is left out. Unless it is said below, a deep level stays put while those edges move, so its depth changes by that edge's shift.", "The remaining notes are on the crystal's structure and ground state.", "Dy is calculated as trivalent, with its 4f electrons held in the core, so their moment and levels are left out. Its PAW file is pslibrary's, regenerated with an added f projector that was set by agreement with VASP.", "The gap in r²SCAN is usually too narrow, but the 4f levels that are left out, above all Pr's and Tb's, can really lie inside a wide gap, and make the real one narrower still."], "caution": "Some of these results are doubtful; see the notes after them.", "values": {"host_band_gap_eV": 5.48, "stable_charges": [2, 1, 0, -2], "transition_levels": [{"charges": "+2/+1", "above_valence_band_eV": null, "below_conduction_band_eV": null}, {"charges": "+1/0", "above_valence_band_eV": 0.88, "below_conduction_band_eV": 4.6, "kind": "hole localised at the defect"}, {"charges": "0/-2", "above_valence_band_eV": 4.63, "below_conduction_band_eV": 0.85}], "formation_energy_with_fermi_level_at_valence_band_top_eV": {"+2": 0.53, "+1": 0.66, "0": 1.54, "-1": 6.66, "-2": 10.81}, "formation_energy_with_fermi_level_in_mid_gap_eV": 1.54, "growth_for_these_energies": {"favours_the_defect": "most", "chemical_potentials_from_elements_at_0_K_eV": {"Ga": 0.0, "Dy": -4.25}, "in_equilibrium_with": ["solid Dy₃GaO₆ from the Materials Project"]}, "unpaired_electrons_outside_4f_shells": {"+2": 0, "+1": 1, "0": 0, "-2": 0}, "capture_of_a_carrier": {"charge_before": -2, "captures": "hole", "zero_phonon_line_eV": 4.15, "relaxation_energy_eV": null, "mean_phonon_energy_meV": null, "huang_rhys_factor": null, "classical_barrier_to_nonradiative_capture_eV": null, "emission_peak_if_radiative_eV": null, "emission_width_at_300_K_eV": null}}, "structure": {"cell": {"a": 10.598}, "sites": [["Dy", "8a", 0, 0, 0], ["Dy", "24d", 0.2825, 0, 0.25], ["O", "48e", 0.0986, 0.141, 0.6295]], "relaxed_in": "r²SCAN", "starting_structure": "a calculated one from the Materials Project"}, "ground_state": {"method": "r²SCAN", "program": "our DFT code", "energy_above_hull_meV_per_atom": 0, "magnetic_order_without_4f_moments": "none"}, "notes_on_the_results": {"notes": ["Charges from +2 to −2 were calculated, in a supercell of 80 atoms whose images lie 10.6 Å apart. There, at one mean-value k-point, away from Γ, VASP relaxed 62 defect structures with PBEsol, and then, with r²SCAN, the best at each charge that the defect held. A relaxation stops, often at its first step in the second functional, once it is predicted to gain under 4 meV more in the first or 8 meV in the second, and that gain is counted. One that runs out of steps may have up to 50 meV left. The size correction (after Kumagai and Oba) uses a static permittivity of 12.8. Each of two sites of Dy had its own search through the charges. The numbers here are for the site Dy1, on which the defect costs least in r²SCAN, to within 0.1 eV, in mid-gap.", "The formation energies and levels are from single points in our DFT code with r²SCAN, at the same k-point, on the structures that VASP relaxed: the perfect cell's and the defect's at charges of +2, 0, −1 and −2, and also as the trapped hole distorts it. The elements' energies are our DFT code's too, as the chemical potentials are. The structures, the spins, the orbitals that decide which states count, the changes in the larger supercell and the relaxation that follows a capture are VASP's. So are r²SCAN's own gap and band edges above, and the energy by which the perfect crystal traps a carrier, which therefore compares only roughly with the energies here. Any other structure's energy is VASP's, plus the two codes' difference at the nearest of those charges. Our DFT code holds the 4f electrons of Dy in the core too, with an f projector that was set by agreement with VASP.", "With r²SCAN, VASP also relaxed the states that are stable or nearly so in a larger supercell, of 160 atoms whose images lie 15.0 Å apart, and corrected them likewise. That changed their energies by −0.01 eV at +2, −0.03 eV at +1 with the hole trapped, 0.00 eV at 0, 0.00 eV at −1 and −0.05 eV at −2. The results include those changes, while the structures, the relaxation that follows a capture and any other state's energy are the first cell's. Counting from the valence-band top, the first cell alone gave (+2/+1) unsettled at 0.15 eV; (+1/0) at 0.86 eV; (0/−2) at 4.66 eV.", "The level (+2/+1) isn't settled, since if the localised hole comes out too deep, it comes out too near the valence band. The crossing (+2/0) doesn't depend on that, and lies 0.50 eV above the valence-band top. At the level (+1/0) the hole is localised on a pair of O that were 2.77 Å apart. Its energy is taken from the orbital that it empties, in the distorted cell with that orbital filled, since r²SCAN would spread it out, and moves with the valence-band top from r²SCAN to HSE06. The level (0/−2) takes more than one electron at once (negative U), and there the charge −1 lies 0.48 eV higher.", "At a charge of 0, it has 6 O at 2.10 to 2.13 Å, where Dy had 6 O at 2.28 Å. At a charge of +2, it has 6 O at 1.92 to 2.24 Å, where Dy had 6 O at 2.28 Å, and lies 0.4 Å off the site, and one O atom has moved 0.8 Å towards the defect's site, and two O have formed a bond of 1.56 Å. At a charge of −2, it has 6 O at 2.49 to 2.58 Å, where Dy had 6 O at 2.28 Å. At a charge of +1 the defect has the localised hole. It is shared by two O, which close from 2.77 to 2.42 Å and hold 39% of its orbital each.", "At a charge of −2 the defect can capture a hole from the valence-band top, which frees 4.15 eV. The energy that the atoms then give to phonons is too sensitive to the small forces that were left on the initial structure, so it isn't given, and nor is what follows from it. Any error in HSE06's gap passes into these energies. This capture is at the level (−1/−2), 4.15 eV above the valence-band top and 1.33 eV below the conduction-band bottom. That isn't among the levels above, since the state at a charge of −1 misses being stable by 0.48 eV where it comes nearest. In that state, with one unpaired electron and 48% of the atoms' spin on one Ga, it has 6 O at 2.23 to 2.33 Å, where Dy had 6 O at 2.28 Å. The hole is taken from its band's edge, though by this method it first traps itself in this crystal, by 0.48 eV, which would lower the zero-phonon line by as much.", "The levels on the other site are only for information, and are from r²SCAN's energies in the first supercell, counted from HSE06's valence-band top. On Dy2 it costs 0.01 eV more in mid-gap, and has (+2/+1) unsettled at 0.46 eV; (+1/0) at 1.12 eV; (0/−2) at 4.74 eV.", "By this method a hole also traps itself in the perfect crystal, by 0.48 eV, so no more than the rest of its depth binds it to the defect.", "These numbers aren't settled, and are only for information. Counted from the valence-band top, the runs put the level (+2/+1) at 0.13 eV.", "O₂ is taken as no richer than at 1000 K and 1 bar, and all else is at 0 K. With the Fermi level less than 0.08 eV below the conduction-band bottom its energy is below zero, so it would form until it had pushed the Fermi level back.", "An electron that might trap itself beside it wasn't sought. This Ga has no valence electron left to give once the defect's charge is 0, so at +2 the further holes are on the host's atoms. Only the nearest neighbours are listed, so longer bonds may be left out. An element's sites are numbered in the order in which the structure lists them. HSE06 often makes so wide a gap too narrow, by a few tenths of an eV or, in the widest, by over 2 eV, so levels may lie further from one edge or both than is given, and one just inside the true gap may be missed. The edges' error also passes into the formation energies of charged states, and of those with a shallow or localised carrier.", "The functionals r²SCAN and DD-RSH-CAM agree that this defect can turn positive (a donor level) or negative (an acceptor level), but not on its charges: in r²SCAN it is stable at a charge of +2, +1, 0 and −2; in DD-RSH-CAM at +2, 0 and −2. A level counts here however deep it is, and needn't dope the crystal. The defect has no settled list of charges in HSE06. The one level that can be compared is (0/−2): r²SCAN and DD-RSH-CAM put it 84% and 80% of the way up their gaps, and differ by 4% of the gap. Levels that aren't settled in r²SCAN or HSE06 are left out of this comparison, and the functionals may differ more on those. These results aren't independent: each hybrid starts from r²SCAN's structures and spins and tries no other charge, and r²SCAN takes HSE06's band edges. The programs differ too, since r²SCAN's energies are our DFT code's and a hybrid's are VASP's, which can account for part of any disagreement. In r²SCAN, the two programs put this defect's levels up to 0.04 eV apart, or 0.8% of the gap.", "The remaining notes are on the crystal's structure and ground state.", "Only estimates put some other structures of this formula higher, so one may still be lower. They rest partly on a stored DFT result in VASP's r²SCAN+rVV10, shifted by a fit to the scale of our DFT code's r²SCAN, and partly on a structure that a learned potential relaxed, and DFT didn't."]}, "run_times": {"this_property": ["Our DFT code, r²SCAN single point (40 atoms, 3×3×3 k-mesh): 10 s on 4 vCPUs (AMD EPYC).", "Our DFT code, r²SCAN single point, 6 runs (80 atoms, 1 k-point): from 17 s to 43 s (both of those: charged cell) on 16 vCPUs (Intel Xeon), summing to 3.1 min.", "Our DFT code, HSE06 single point with band energies (40 atoms, 2×2×2 k-mesh, bands at 2 k-points): 2.6 min on 16 vCPUs (AMD EPYC).", "Our DFT code, r²SCAN single point with band energies (40 atoms, 32 k-points, bands at 4 k-points): 18 s on 4 vCPUs (AMD EPYC).", "Our DFT code, r²SCAN single point with band energies (40 atoms, 32 k-points, bands at 12 k-points): 25 s on 16 vCPUs (Intel Xeon).", "Our DFT code, r²SCAN DFPT Γ-point phonons, permittivity and Born charges with their ground state (40 atoms, 3×3×3 k-mesh): 9.3 min on 16 vCPUs (AMD EPYC).", "pydefect, finite-size charge corrections, 81 runs: 2 to 5 s each on 4 vCPUs, summing to 3.6 min.", "Its runs, timed or not, include those on the perfect crystal, and any on an element, but not those behind its hull of competing phases."]}}